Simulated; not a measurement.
{"formula": "Hf2N2S", "space_group": "Immm", "property": "point defect", "of": {"defect": "Nb on Hf's site"}, "method": {"name": "HSE06 supercell at one k-point, with the atoms held where r²SCAN left them after a search in PBEsol, and corrected for its size", "program": "VASP 6.6.1, with our DFT code for the band gap and the permittivities, and pydefect 0.10.1 for the correction"}, "notes": ["Charges from +1 to −3 were calculated, in a supercell of 60 atoms whose images lie 10.7 Å apart. There, at one mean-value k-point, away from Γ, VASP relaxed 21 defect structures with PBEsol, and then, with r²SCAN, the best at each charge that the defect held. A relaxation stops, often at its first step in the second functional, once it is predicted to gain under 4 meV more in the first or 8 meV in the second, and that gain is counted. One that runs out of steps may have up to 50 meV left. The size correction (after Kumagai and Oba) uses a static permittivity of 11 to 45 by axis.", "Each charge's spin was chosen at a k-point that splits degenerate levels, and in PBEsol unless another came close there, so a higher one may be the true one. Only the nearest neighbours are listed, so longer bonds may be left out.", "The remaining notes are on the crystal's structure and ground state.", "A real form can lie above another if it is made at high pressure or temperature. DFT can also misrank two forms, as r²SCAN puts rutile above anatase, and hcp Co above bcc.", "The gap in r²SCAN is typically 20 to 30% too narrow, by our tests."], "caution": "Some of these results are doubtful; see the notes after them.", "values": {"host_band_gap_eV": 3.2, "stable_charges": [1, 0, -1, -3], "further_charges_may_be_stable": true, "transition_levels": [{"charges": "+1/0", "above_valence_band_eV": 2.04, "below_conduction_band_eV": 1.16}, {"charges": "0/-1", "above_valence_band_eV": 2.42, "below_conduction_band_eV": 0.78}, {"charges": "-1/-3", "above_valence_band_eV": 3.16, "below_conduction_band_eV": 0.05}]}, "structure": {"cell": {"a": 3.504, "b": 4.13, "c": 11.454}, "sites": [["Hf", "4i", 0, 0, 0.174], ["N", "4j", 0.5, 0, 0.2786], ["S", "2b", 0, 0.5, 0.5]], "relaxed_in": "r²SCAN", "starting_structure": "a calculated one from the Materials Project"}, "ground_state": {"method": "r²SCAN", "program": "our DFT code", "energy_above_hull_meV_per_atom": 44, "magnetic_order": "none"}, "notes_on_the_results": {"notes": ["VASP then ran HSE06 on five of the defect's structures and on the perfect cell, with the atoms held. Those are the states that were stable in r²SCAN or might become so, with any other spin that lay lowest in PBEsol but that neither of the two could hold, and the hybrid hasn't tested any other charge. The valence-band top is the perfect cell's highest level, moved by r²SCAN's step from its k-point to the true top, and the gap of 3.2 eV is HSE06's by our DFT code. These values leave out spin–orbit coupling, which hardly changes the ground state's gap.", "As the Fermi level rises through the gap, the defect's charge goes from +1 to 0, then −1, then −3. (+1/0) lies 2.04 eV above the valence-band top and 1.16 eV below the conduction-band bottom. (0/−1) lies 2.42 eV above the valence-band top and 0.78 eV below the conduction-band bottom. (−1/−3) lies 3.16 eV above the valence-band top and 0.05 eV below the conduction-band bottom. It takes more than one electron at once, but there the charge −2 lies 0.00 eV higher, so near that a negative U isn't shown.", "Counting from the valence-band top, the study from r²SCAN's energies, in the same gap, has (+1/0) at 2.09 eV; (0/−1) at 2.40 eV; (−1/−2) at 3.05 eV; (−2/−3) at 3.06 eV.", "At a charge of +1, it has 4 N at 2.03 to 2.08 Å and 2 S at 2.65 Å, where Hf had 4 N at 2.13 Å and 2 S at 2.65 Å. At a charge of 0, with one unpaired electron and 86% of the atoms' spin on one Nb, it has 4 N at 2.10 to 2.18 Å and 2 S at 2.66 Å, where Hf had 4 N at 2.13 Å and 2 S at 2.65 Å. At a charge of −1, with two unpaired electrons and 86% of the atoms' spin on one Nb, it has 4 N at 2.17 to 2.27 Å and 2 S at 2.64 Å, where Hf had 4 N at 2.13 Å and 2 S at 2.65 Å. At a charge of −3, it has 4 N at 2.17 to 2.50 Å and 2 S at 2.47 to 2.93 Å, where Hf had 4 N at 2.13 Å and 2 S at 2.65 Å, and lies 0.4 Å off the site.", "Where Nb has a partly filled d or f shell, its levels are less sure, since its structures and spins come from semilocal functionals, and a hybrid too can misplace such a shell. That near the conduction-band bottom, and at so high a charge, (−1/−3) may not lie in the gap at all, given the error of the correction for the cell's size.", "In r²SCAN another spin lay about as low at a charge of −2. The hybrid may not have been run with that spin, so such a charge may be more stable than it seems here.", "HSE06 often makes so wide a gap too narrow, by a few tenths of an eV or, in the widest, by over 2 eV, so levels may lie further from one edge or both than is given, and one just inside the true gap may be missed.", "The remaining notes are on the crystal's structure and ground state.", "The crystal lies 44 meV per atom above another structure of this formula, one built by analogy with a form of Zr₂N₂S, in space group P6_3/mmc."], "on_the_method": {"known_error": "Twenty donors' levels were 0.13 eV from measured ones on average, but the eight deeper than 0.1 eV were 0.3 off and the worst 1.2."}}, "run_times": {"this_property": ["Our DFT code, r²SCAN single point (5 atoms, 144 k-points): 6 s on 4 vCPUs (AMD EPYC).", "Our DFT code, HSE06 single point with band energies (5 atoms, 144 k-points, bands at 3 k-points): 44 s on 16 vCPUs (AMD EPYC).", "Our DFT code, r²SCAN single point with band energies (5 atoms, 243 k-points, bands at 4 k-points): 6 s on 4 vCPUs (AMD EPYC).", "Our DFT code, r²SCAN DFPT Γ-point phonons, permittivity and Born charges with their ground state (5 atoms, 200 k-points, further k-points of its own for the field's response): 25 s on 16 vCPUs (AMD EPYC).", "pydefect, finite-size charge corrections, 29 runs: 2 to 3 s each on 4 vCPUs, summing to 67 s.", "Its runs, timed or not, include those on the perfect crystal, and the semilocal search for the defect's structures."]}}